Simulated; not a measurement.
{"formula": "Na2Li2P2S6", "space_group": "C2/m", "property": "band gap", "method": {"name": "HSE06, without phonons or spin–orbit coupling, but for the values that name the coupling", "program": "dft", "known_error": "In our tests on 150 semiconductors to which it gave 1 to 4 eV, HSE06 missed the measured gap by 0.3 eV on average, and was up to about 1 eV too narrow in ionic ones."}, "notes": ["Coordinates of k are in the reciprocal axes of the conventional cell."], "values": {"band_gap_eV": 3.69, "gap_type": "indirect", "valence_top_at": "zone-boundary point k = (0, 1, 0)", "conduction_bottom_at": "zone-boundary point k = (0, 0, 0.5)", "least_direct_gap_eV": 4.07, "least_direct_gap_at": "zone-boundary point k = (0, 0, 0.5)", "band_gap_with_spin_orbit_eV": 3.68}, "structure": {"cell": {"a": 6.632, "b": 11.234, "c": 7.082, "beta": 105.43}, "sites": [["Na", "4g", 0, 0.1644, 0], ["Li", "4h", 0, 0.3469, 0.5], ["P", "4i", 0.4487, 0, 0.8345], ["S", "4i", 0.2856, 0, 0.258], ["S", "8j", 0.2162, 0.3486, 0.2485]], "relaxed_in": "r²SCAN", "starting_structure": "a calculated one, made by putting other elements into a structure from the Materials Project or the Crystallography Open Database and relaxing it with the learned potential PET-OMat"}, "ground_state": {"method": "r²SCAN", "program": "dft", "energy_above_hull_meV_per_atom": 18, "band_gap_eV": 3.04, "magnetic_order": "none"}, "notes_on_the_results": {"notes": ["The gap with spin–orbit coupling is HSE06's, less the 0.01 eV that the coupling takes from the gap in r²SCAN on this structure."]}, "run_times": {"this_property": ["HSE06 single point with band energies (12 atoms, 3×3×3 k-mesh, bands at 6 k-points): 14 s on 16 vCPUs (Intel Xeon).", "r²SCAN+SOC single point with band energies (12 atoms, 36 k-points, with a search for the band edges over many further k-points): 9 s on 16 vCPUs (Intel Xeon).", "Together these used 6.1 vCPU-minutes.", "Of these, the runs added for a study of the band edges with spin–orbit coupling (methods run: r²SCAN+SOC) used 2.4 vCPU-minutes.", "A calculation may also rest on runs that weren't added for it."]}}